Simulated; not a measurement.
{"formula": "Sr2AcPaP4", "space_group": "P2/m", "property": "effective masses", "method": {"name": "r²SCAN+rVV10 without spin–orbit coupling or phonons, as the bare bands' conductivity masses, averaged over each edge's carriers at 300 K", "program": "The DFT code and BoltzTraP2 26.3.1", "known_error": "We have no test on f bands, whose masses depend strongly on the functional."}, "notes": ["A carrier's mass is the harmonic mean over directions.", "The distance to the next band is the least at one k-point, among the states within 0.1 eV of the edge.", "In reality an actinide's 5f bands are much changed by spin–orbit coupling and by correlation, which are left out, so the figures for any edge that is made of them are only a rough guide.", "Coordinates of k are in the reciprocal axes of the conventional cell.", "The remaining notes are on the crystal's structure and ground state.", "Few compounds of Pa have been made, so a missing competing phase is likelier than usual."], "caution": "The crystal's structure or ground state is in some doubt; see the notes after the results.", "structure": {"cell": {"a": 7.412, "b": 4.285, "c": 7.444, "beta": 109.36}, "sites": [["Sr", "1a", 0, 0, 0], ["Sr", "1f", 0, 0.5, 0.5], ["Ac", "1e", 0.5, 0.5, 0], ["Pa", "1g", 0.5, 0, 0.5], ["P", "2m", 0.2728, 0, 0.7289], ["P", "2n", 0.2805, 0.5, 0.2811]], "relaxed_in": "r²SCAN+rVV10", "starting_structure": "a calculated one from the Alexandria database"}, "values": {"electron_mass_mₑ": 0.46, "electron_masses_by_direction_mₑ": {"at 2° from [101]": 0.31, "along b": 0.38, "at 2° from [10−1]": 1.6}, "electron_density_of_states_mass_mₑ": 0.56, "effective_density_of_conduction_states_at_300_K_per_cm3": 1e+19, "conduction_bottom_at": "Γ", "distance_to_the_next_conduction_band_eV": 0.09, "hole_mass_mₑ": 0.52, "hole_masses_by_direction_mₑ": {"at 18° from the normal to the ab plane": 0.29, "along b": 0.75, "at 18° from a": 0.96}, "hole_density_of_states_mass_mₑ": 0.56, "effective_density_of_valence_states_at_300_K_per_cm3": 1e+19, "valence_top_at": "zone-boundary point k = (0.5, 0, −0.5)", "distance_to_the_next_valence_band_eV": 0.24}, "ground_state": {"method": "r²SCAN+rVV10", "program": "dft", "energy_above_hull_meV_per_atom": 42, "magnetic_order": "none"}, "notes_on_the_results": {"notes": ["The remaining notes are on the crystal's structure and ground state.", "At its size, the gap in r²SCAN+rVV10 is typically 20 to 40% too narrow, by our tests, and can be under half the real one."]}, "run_times": {"this_property": ["r²SCAN+rVV10 single point with band energies, 5 runs (8 atoms, 120 k-points): from 12 s (bands at 72 k-points) to 39 s (bands at 283 k-points) on 16 vCPUs, summing to 2.4 min.", "r²SCAN+rVV10 single point with band energies (8 atoms, 120 k-points, bands at 20 k-points): 52 s on 4 vCPUs (Intel Xeon).", "BoltzTraP2, band interpolation and Boltzmann transport (8 atoms, 4 bands, 604 irreducible k-points): 22 s on 4 vCPUs (Intel Xeon).", "Together these used 43 vCPU-minutes."]}}